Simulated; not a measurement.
{"formula": "BiSiF7", "space_group": "P2_1", "property": "refractive index and optical absorption", "method": {"name": "r²SCAN with spin–orbit coupling, by independent particles, with the shift that would give HSE06's gap without the coupling, and without excitons, local fields or phonons", "program": "dft", "known_error": "In our tests it missed 15 measured gaps of compounds of Tl, Pb or Bi by 0.4 eV on average, mostly too low, and eight refractive indices were 4% too high."}, "notes": ["Each transition is smeared by 0.1 eV, which limits how well an onset is placed.", "The remaining notes are on the crystal's structure and ground state.", "Without spin–orbit coupling, the gap in r²SCAN of a compound of Pb, Bi or Po can be far wider than the real one, as it is in PbTe and Bi₂Te₃.", "With spin–orbit coupling a gap in r²SCAN is usually too narrow, so it needn't be nearer the real one than the gap without."], "structure": {"cell": {"a": 5.915, "b": 5.185, "c": 7.864, "beta": 100.4}, "sites": [["Bi", "2a", 0.1689, 0, 0.1841], ["Si", "2a", 0.2996, 0.0233, 0.7174], ["F", "2a", 0.0681, 0.8357, 0.7176], ["F", "2a", 0.1031, 0.6301, 0.0387], ["F", "2a", 0.127, 0.2921, 0.7105], ["F", "2a", 0.2535, 0.0156, 0.5013], ["F", "2a", 0.3488, 0.0452, 0.9386], ["F", "2a", 0.4739, 0.7227, 0.2852], ["F", "2a", 0.4752, 0.7674, 0.732]], "relaxed_in": "r²SCAN", "starting_structure": "a guess, made by putting other elements into another crystal's structure, and relaxing or resizing it with learned potentials"}, "values": {"refractive_index_at_long_wavelengths": 1.57, "electronic_permittivity": 2.48, "refractive_index_at_589_nm": 1.59, "refractive_index_at_589_nm_by_polarisation": {"along b": 1.58, "at 34° from a": 1.59, "at 45° from c": 1.6}, "birefringence_at_long_wavelengths": 0.02, "birefringence_at_589_nm": 0.021, "abbe_number": 47, "onset_of_direct_absorption_at_1_per_μm_eV": 6.11, "onset_above_band_gap_eV": 0.15, "onset_of_direct_absorption_at_10_per_μm_eV": 6.19, "direct_absorption_at_589_nm_per_μm": 0, "efficiency_of_an_ideal_solar_cell_0.5_μm_thick_by_direct_absorption_percent": 0.0}, "ground_state": {"method": "r²SCAN", "program": "dft", "energy_above_hull_meV_per_atom": 0, "magnetic_order": "none"}, "notes_on_the_results": {"notes": ["Every transition is moved up by 1.05 eV, which without the coupling would make the least direct gap 7.61 eV, as in HSE06. The coupling narrows r²SCAN's least direct gap by 1.50 eV, to 5.06 eV, which the shift makes 6.11 eV. It narrows r²SCAN's band gap by 1.14 eV, and the same change turns the 7.10 eV in HSE06 into 5.96 eV.", "Up to 13 eV, the mean ε₂, smoothed, has peaks of 2.4 at 6.9 eV and 2.6 at 9.0 eV.", "Without the coupling, by the same functional and shift, absorption would reach 1 per μm at 7.61 eV, which is 0.51 eV above its band gap of 7.10 eV; the index at 589 nm would be 1.57; the Abbe number would be 59.3; a film's efficiency would be 0.0%."]}, "run_times": {"this_property": ["r²SCAN single point (18 atoms, 48 k-points): 13 s on 4 vCPUs (AMD EPYC).", "HSE06 single point with band energies (18 atoms, 24 k-points, bands at 8 k-points): 39 s on 16 vCPUs (AMD EPYC).", "r²SCAN+SOC single point with band energies (18 atoms, 48 k-points, with a search for the band edges over many further k-points): 26 s on 16 vCPUs (AMD EPYC).", "r²SCAN+SOC single point with independent-particle optics (18 atoms, 75 k-points, 2,025-point k-mesh for the optics, 120 empty bands): 36 min on 32 vCPUs (AMD EPYC).", "r²SCAN single point with independent-particle optics (18 atoms, 75 k-points, 2,025-point k-mesh for the optics, 60 empty bands): 5.8 min on 16 vCPUs (AMD EPYC).", "r²SCAN single point with independent-particle optics (18 atoms, 72 k-points, 60 empty bands): 9.1 min on 4 vCPUs (AMD EPYC).", "Together these used 22 vCPU-hours."]}}